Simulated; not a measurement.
{"material": "amorphous Nb₇₀Si₂₂Ta₈ oxide", "family": "optical oxide films and glasses", "design": {"base": "Nb", "second": "Ta", "second_percent": 8, "third": "Si", "third_percent": 22, "fourth": null, "fourth_percent": 0}, "nominal_atomic_percent": {"Nb": 20.65, "O": 70.5, "Si": 6.49, "Ta": 2.36}, "method": "One cell of this glass, which learned potentials quenched from the melt and DFT then relaxed. One cell's values scatter about the glass's. Springs kept the hot anions from pairing. So fast a quench leaves more disorder than a real glass has, and the composition may really crystallise or unmix. VASP then calculated the cells in r²SCAN+rVV10 at one k-point, without spin. A cell counts as relaxed if no force is over 0.15 eV/Å. A learned potential proposes how the ions follow a strain or a field, and directions in which it slides are pinned. That can leave one cell's modulus a fifth too high. The moduli are Voigt's averages, an upper bound. Neighbours are counted within 1.32 times the cation's usual distance to its three nearest anions, and their means are over the cations. The mean bond length averages each kind of bond's median. The formation energy is from the elements' crystals and molecules, whose runs had their own cutoff and k-meshes, with no correction. The electrons' responses are plain r²SCAN's. The spectrum is of independent electrons on a finer mesh, with the empty bands raised by HSE06's shift. Tauc's line is fitted where α is 30,000 to 200,000 per cm, and no gap is given where it ends well below the cells' lowest transitions. The index is at 633 nm, from ε∞ in a finite field, with that spectrum's dispersion.", "check_against_measurements": {"summary": "Against measurements on dense films and bulk glasses of oxides and oxynitrides, this method's mean error, and its root-mean-square error in a change, were: density 1% low and 5% (45 cases); Young's modulus 18% low and 21% (29 cases); index 1% high and 3% (34 cases); dielectric constant κ 3% low and 37% (76 cases); Tauc gap 13% low and 23% (31 cases, and 1 with no value). Over amorphous materials of all sorts, they were 1% high and 2% for 50 bond lengths, and 1% high and 13% for 53 coordination numbers. No formation energy or thermal conductivity was compared.", "properties": {"density": {"bar": "met", "least_change_taken_as_resolved": "12%"}, "Young's modulus": {"bar": "missed, with an error in a change of 21% (23% among films), against a bar of 11% and 64% for predicting no change", "least_change_taken_as_resolved": "26%"}, "refractive index": {"bar": "missed, with an error in a change of 4.1% among films, against a bar of 3.5% and 19% for predicting no change", "least_change_taken_as_resolved": "7%"}, "dielectric constant κ": {"bar": "missed, with an error in a change of 37% (45% among films), against a bar of 15% and 90% for predicting no change", "least_change_taken_as_resolved": "57%"}, "Tauc gap": {"bar": "missed, with an error in a change of 23%, against a bar of 9% and 39% for predicting no change", "least_change_taken_as_resolved": "26%"}, "mean bond length": {"bar": "missed, with an error in a change of 2.7% among films, against a bar of 2% and 22% for predicting no change", "least_change_taken_as_resolved": "4%"}, "mean coordination number": {"bar": "missed, with an error in a change of 13% (15% among films), against a bar of 10% and 69% for predicting no change", "least_change_taken_as_resolved": "17%"}}}, "atoms_in_the_cell": {"Nb": 20, "O": 69, "Si": 7, "Ta": 2}, "density_g_per_cm3": 4.15, "youngs_modulus_gpa": 70.095, "mean_coordination": 5.103, "mean_bond_length_angstrom": 1.878, "formation_energy_ev_per_atom": -2.871, "static_dielectric_constant": 15.112, "refractive_index": 2.018, "tauc_gap_ev": 4.46, "bulk_modulus_gpa": 58.694, "shear_modulus_gpa": 26.94, "electronic_dielectric_constant": 3.888, "hse06_gap_between_levels_at_gamma_ev": 4.461, "failures": [], "structure_from_the_learned_potential": {"cubic_cell_side_angstrom": 11.225, "positions_angstrom": {"Nb": [[7.07, 0.559, 8.359], [10.448, 6.315, 4.095], [9.006, 2.3, 10.776], [10.599, 10.022, 4.492], [5.463, 0.907, 3.502], [0.21, 4.34, 9.971], [4.205, 1.357, 10.303], [2.289, 4.671, 4.43], [6.344, 3.636, 1.233], [1.703, 1.601, 5.658], [2.23, 9.005, 7.387], [8.918, 0.88, 2.342], [5.972, 8.46, 7.268], [4.639, 2.244, 6.563], [4.805, 6.077, 2.358], [0.176, 3.182, 2.443], [1.849, 9.207, 10.958], [10.156, 7.385, 0.493], [0.726, 0.908, 9.032], [3.774, 4.977, 10.969]], "O": [[0.972, 3.014, 4.595], [2.012, 4.665, 10.892], [1.106, 7.546, 7.037], [3.731, 6.559, 0.844], [8.323, 6.61, 10.442], [7.695, 9.05, 3.244], [0.517, 5.339, 8.419], [9.976, 10.507, 2.847], [4.368, 4.29, 1.542], [1.067, 1.446, 2.142], [6.282, 7.248, 2.119], [5.363, 6.624, 7.219], [3.198, 3.075, 5.548], [5.968, 5.419, 0.088], [8.98, 9.616, 5.406], [9.911, 7.073, 2.29], [9.778, 3.625, 9.541], [5.122, 4.002, 7.113], [7.894, 4.086, 11.129], [5.448, 11.119, 10.358], [4.767, 3.126, 10.659], [7.508, 1.781, 9.911], [7.633, 8.032, 8.073], [0.705, 0.082, 4.966], [5.51, 1.989, 2.027], [10.212, 1.11, 9.434], [8.725, 7.061, 4.687], [7.276, 0.46, 3.264], [6.112, 8.583, 10.125], [6.787, 5.112, 8.839], [6.538, 8.403, 5.481], [1.229, 10.493, 7.799], [0.641, 8.235, 0.803], [8.279, 8.603, 0.712], [1.092, 10.82, 10.523], [10.841, 5.808, 11.126], [4.155, 5.405, 9.163], [1.932, 8.4, 9.362], [3.34, 0.82, 6.402], [4.001, 5.308, 3.948], [5.742, 1.855, 5.1], [1.184, 6.131, 4.014], [2.629, 9.245, 5.414], [6.192, 10.321, 7.442], [10.316, 4.646, 3.33], [10.7, 3.283, 0.72], [1.997, 5.196, 6.271], [9.928, 2.023, 3.296], [0.028, 8.393, 4.271], [9.504, 0.693, 0.579], [4.045, 8.872, 7.726], [3.284, 0.968, 0.722], [10.664, 5.844, 5.987], [4.953, 10.261, 3.838], [1.758, 4.128, 2.543], [0.812, 1.822, 7.212], [8.01, 1.224, 7.096], [3.812, 7.745, 3.144], [6.512, 4.715, 2.636], [5.286, 1.581, 8.277], [2.874, 1.05, 9.182], [1.048, 2.643, 9.74], [3.372, 1.069, 3.431], [8.115, 10.433, 9.353], [7.906, 2.347, 1.399], [2.303, 10.264, 2.305], [6.018, 9.72, 1.276], [3.731, 9.348, 0.034], [10.008, 8.521, 10.08]], "Si": [[5.303, 9.634, 11.033], [7.298, 5.392, 10.341], [7.089, 8.613, 1.834], [7.976, 8.474, 4.725], [5.36, 5.276, 8.068], [2.475, 0.706, 2.119], [0.737, 5.961, 6.928]], "Ta": [[8.153, 8.652, 9.811], [3.331, 9.381, 3.704]]}}, "structure_relaxed_by_dft": {"cubic_cell_side_angstrom": 11.21, "positions_angstrom": {"Nb": [[7.108, 0.512, 8.317], [10.477, 6.344, 4.121], [8.959, 2.289, 10.754], [10.551, 10.032, 4.546], [5.579, 0.787, 3.556], [0.169, 4.337, 10.003], [4.242, 1.37, 10.198], [2.337, 4.702, 4.429], [6.288, 3.619, 1.291], [1.598, 1.674, 5.654], [2.226, 9.061, 7.324], [8.974, 0.892, 2.316], [5.935, 8.425, 7.187], [4.586, 2.212, 6.541], [4.775, 6.165, 2.355], [0.194, 3.223, 2.455], [1.907, 9.259, 10.992], [10.178, 7.41, 0.521], [0.699, 0.916, 9.023], [3.7, 4.953, 11.032]], "O": [[0.899, 3.093, 4.609], [1.936, 4.61, 10.985], [1.241, 7.502, 7.043], [3.653, 6.575, 0.857], [8.212, 6.558, 10.376], [7.741, 9.006, 3.23], [0.528, 5.337, 8.453], [9.991, 10.479, 2.868], [4.324, 4.315, 1.62], [1.198, 1.525, 2.148], [6.281, 7.274, 2.049], [5.245, 6.621, 7.277], [3.224, 2.997, 5.319], [5.885, 5.409, 0.119], [8.91, 9.613, 5.427], [9.973, 7.15, 2.339], [9.715, 3.626, 9.541], [4.909, 3.995, 7.112], [7.798, 4.04, 11.118], [5.452, 11.082, 10.27], [4.75, 3.118, 10.707], [7.47, 1.73, 9.897], [7.591, 7.977, 7.995], [0.659, 0.16, 4.961], [5.481, 1.99, 2.155], [10.161, 1.111, 9.397], [8.74, 7.037, 4.712], [7.372, 0.414, 3.285], [6.135, 8.539, 10.153], [6.638, 5.017, 8.84], [6.504, 8.277, 5.415], [1.152, 10.519, 7.751], [0.703, 8.167, 0.736], [8.316, 8.575, 0.69], [1.112, 10.859, 10.53], [10.738, 5.771, 11.165], [4.025, 5.36, 9.211], [2.004, 8.569, 9.335], [3.246, 0.871, 6.444], [4.028, 5.45, 3.981], [5.767, 1.743, 5.164], [1.223, 6.175, 4.049], [2.598, 9.345, 5.317], [6.251, 10.281, 7.349], [10.345, 4.69, 3.279], [10.659, 3.253, 0.737], [2.022, 5.105, 6.299], [9.981, 2.028, 3.297], [0.005, 8.4, 4.377], [9.523, 0.671, 0.553], [4.043, 8.973, 7.623], [3.34, 0.926, 0.635], [10.695, 5.854, 6.01], [5.117, 10.152, 3.965], [1.79, 4.182, 2.575], [0.765, 1.927, 7.23], [8.081, 1.204, 7.09], [3.834, 7.879, 3.071], [6.522, 4.735, 2.645], [5.304, 1.567, 8.241], [2.855, 1.128, 9.122], [0.99, 2.635, 9.775], [3.443, 0.618, 3.338], [8.119, 10.355, 9.298], [7.881, 2.299, 1.417], [2.193, 10.168, 2.086], [6.095, 9.793, 1.273], [3.795, 9.318, 0.072], [10.0, 8.423, 10.022]], "Si": [[5.347, 9.637, 11.023], [7.189, 5.341, 10.323], [7.126, 8.628, 1.812], [7.967, 8.44, 4.721], [5.209, 5.245, 8.088], [2.485, 0.609, 1.985], [0.789, 5.929, 6.954]], "Ta": [[8.138, 8.547, 9.742], [3.357, 9.545, 3.636]]}}, "run_times": ["melt and quench on the learned potential PET-MAD-S 1.6 (with VASP's single points, to correct its pressure), 6 runs (98 to 102 atoms): 3,848 to 7,537 s each on 4 vCPUs (AMD EPYC, Intel Xeon).", "r²SCAN+rVV10 relaxation in VASP, 6 runs (98 to 102 atoms): 366 to 1,666 s each on 16 vCPUs (AMD EPYC, Intel Xeon).", "r²SCAN response to a field in VASP, 4 runs (98 to 102 atoms): 2,218 to 6,834 s each on 16 vCPUs (AMD EPYC, Intel Xeon).", "r²SCAN+rVV10 force constants in VASP, 4 runs (98 to 102 atoms): 722 to 1,459 s each on 16 vCPUs (AMD EPYC).", "r²SCAN+rVV10 elastic constants in VASP, 6 runs (98 to 102 atoms): 1,107 to 2,062 s each on 16 vCPUs (AMD EPYC, Intel Xeon).", "HSE06 levels in VASP, 4 runs (98 to 102 atoms): 251 to 360 s each on 16 vCPUs (AMD EPYC).", "r²SCAN optical spectrum in VASP, 4 runs (98 to 102 atoms): 623 to 1,226 s each on 16 vCPUs (AMD EPYC)."]}